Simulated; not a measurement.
{"formula": "KZr(HPO4)(PO4)", "space_group": "P2/c", "property": "point defect", "of": {"defect": "Ni on Zr's site"}, "method": {"name": "r²SCAN supercell at one k-point, searched from several starting structures in PBEsol, corrected for its size, and set against HSE06's band edges", "program": "VASP 6.6.1, with our DFT code for the band edges and the permittivity, and pydefect 0.10.1 for the correction", "known_error": "Twenty-nine levels of Ti to Cu, nearly all in tetrahedral semiconductors, were 0.2 eV from measured ones on average, but both in gaps of over 3.5 eV were 0.8 too high; formation energies were 0.5 eV off for Schottky and Frenkel pairs, nearly all in halides, and a like calculation of neutral oxygen vacancies was 0.8 eV off."}, "notes": ["Charges from +2 to −4 were calculated, in a supercell of 104 atoms whose images lie 10.7 Å apart. There, at one mean-value k-point, away from Γ, VASP relaxed 35 defect structures with PBEsol, and then, with r²SCAN, the best at each charge that the defect held. A relaxation stops, often at its first step in the second functional, once it is predicted to gain under 4 meV more in the first or 8 meV in the second, and that gain is counted. One that runs out of steps may have up to 50 meV left. The size correction (after Kumagai and Oba) uses a static permittivity of 7.7 to 8.5 by axis.", "Only the nearest neighbours are listed, so longer bonds may be left out.", "The remaining notes are on the crystal's structure and ground state.", "The gap in r²SCAN is typically 20 to 30% too narrow, by our tests."], "caution": "Some of these results are doubtful; see the notes after them.", "structure": {"cell": {"a": 9.278, "b": 5.382, "c": 16.589, "beta": 114.28}, "sites": [["K", "2e", 0, 0.0244, 0.25], ["K", "2f", 0.5, 0.9381, 0.25], ["Zr", "4g", 0.2527, 0.2256, 0.4982], ["H", "4g", 0.2528, 0.4634, 0.2425], ["P", "4g", 0.1627, 0.2733, 0.111], ["P", "4g", 0.3347, 0.2747, 0.8847], ["O", "4g", 0.0126, 0.2408, 0.4098], ["O", "4g", 0.1942, 0.4925, 0.5698], ["O", "4g", 0.2263, 0.0418, 0.0839], ["O", "4g", 0.254, 0.296, 0.7846], ["O", "4g", 0.2548, 0.2913, 0.2142], ["O", "4g", 0.2639, 0.0554, 0.9161], ["O", "4g", 0.3126, 0.4857, 0.4285], ["O", "4g", 0.4874, 0.2223, 0.5865]], "relaxed_in": "r²SCAN", "starting_structure": "a calculated one from the Materials Project"}, "values": {"stable_charges": null, "transition_levels": null, "formation_energy_with_fermi_level_at_valence_band_top_eV": null, "formation_energy_with_fermi_level_in_mid_gap_eV": null}, "ground_state": {"method": "r²SCAN", "program": "our DFT code", "energy_above_hull_meV_per_atom": 5, "magnetic_order": "none"}, "notes_on_the_results": {"notes": ["The band edges are HSE06's, by our DFT code, 6.2 eV apart. Aligned by the mean electrostatic potential, HSE06's valence-band top lies 0.81 eV below r²SCAN's, and its conduction-band bottom 0.36 eV above r²SCAN's, whose gap is 5.01 eV with the supercell's settings. Unless it is said below, a deep level stays put while those edges move, so its depth changes by that edge's shift.", "The defect's levels aren't settled, since at a charge of +2, 0, −1, −2, −3 and −4 a run didn't finish or didn't settle.", "The study goes on without counting those runs of the defect, so none of the numbers below is settled. That leaves no calculated state at a charge of −3 and −4, though one there may be stable. It may lie far lower, so any formation energy below may be far too high, and any charge beyond those that were calculated is a guess. As the Fermi level rises through the gap, the defect's charge goes from +1 to −1, then −2. (+1/−1) lies 1.22 eV above the valence-band top and 4.96 eV below the conduction-band bottom. It takes more than one electron at once, but there the charge 0 lies 0.05 eV higher, so near that a negative U isn't shown. (−1/−2) lies 1.70 eV above the valence-band top and 4.48 eV below the conduction-band bottom.", "At a charge of −2, with two unpaired electrons and 89% of the atoms' spin on one Ni, it has 6 O at 2.03 to 2.08 Å, where Zr had 6 O at 2.03 to 2.11 Å. At a charge of −1, with three unpaired electrons and 71% of the atoms' spin on one Ni, it has 6 O at 1.92 to 2.03 Å, where Zr had 6 O at 2.03 to 2.11 Å. At a charge of +1, with three unpaired electrons and 68% of the atoms' spin on one Ni, it has 4 O at 1.91 to 1.95 Å, where Zr had 6 O at 2.03 to 2.11 Å (of which 2 O are now 2.49 to 2.55 Å away), and lies 0.5 Å off the site, and one O atom has moved 1.2 Å off its site, and two O have formed a bond of 1.51 Å.", "Formation energy, not settled: 0.52 eV with the Fermi level in mid-gap (2.57 eV at the valence-band top and −5.65 eV at the conduction-band bottom), under the conditions of growth that favour the defect most, with chemical potentials, counted from the elements at 0 K, of −1.75 eV for Ni and −10.21 eV for Zr, in equilibrium with O₂ gas at 1000 K and 1 bar, solid KZr₂(PO₄)₃ from the Materials Project, solid KNiP₃O₉ and solid KNi₃(PO₄)(P₂O₇) from the Materials Project. Where the energy is below zero, the defect would form until it had moved the Fermi level. These energies put the crystal 5 meV per atom above its competing phases of other formulas, which is within the functional's error, so it is taken as level with them, which narrows the chemical potentials' range or fixes them.", "At a charge of −1 the defect can capture an electron from the conduction-band bottom, which frees 4.48 eV. Its luminescence isn't settled, since its levels aren't, so these numbers are only for information. The atoms then move, by 2.9 amu^½ Å in mass-weighted distance, and give 1.48 eV to phonons, so the emission peaks at 3.00 eV. Of that relaxation, 0.63 eV is the correction for the cell's size, mostly for the ions' polarisation beyond it. The motion and its forces are only those within the cell. By the forces that set off that motion, the phonons' mean energy is 94 meV, and so the Huang–Rhys factor is 16. That makes the band 0.87 eV wide at half its height in the cold, and 0.90 eV at 300 K. The two states' parabolas cross 1.5 eV up, which is the classical barrier to capture without light. Any error in HSE06's gap passes into these energies.", "At a charge of +2, +1, 0, −1, −2, −3 and −4 at least one starting structure didn't settle, or rearranged the whole cell, and is left out. Where Ni has a partly filled d or f shell, its levels are less sure, since r²SCAN misplaces such a shell. The spin isn't settled, since with one unpaired electron the charge of +1 lies only about 0.06 eV higher than with three; and with one unpaired electron the charge of −1 lies only about 0.04 eV higher than with three."]}, "run_times": {"this_property": ["Our DFT code, r²SCAN single point (52 atoms, 12 k-points): 11 s on 16 vCPUs (AMD EPYC).", "Our DFT code, HSE06 single point with band energies (52 atoms, 8 k-points, bands at 3 k-points): 2.7 min on 32 vCPUs (AMD EPYC).", "Our DFT code, r²SCAN single point with band energies (52 atoms, 30 k-points, bands at 4 k-points): 17 s on 16 vCPUs (AMD EPYC).", "Our DFT code, r²SCAN DFPT Γ-point phonons, permittivity and Born charges with their ground state (52 atoms, 12 k-points, further k-points of its own for the field's response): 2.7 min on 16 vCPUs (AMD EPYC).", "pydefect, finite-size charge corrections, 25 runs: 2 to 4 s each on 4 vCPUs, summing to 66 s.", "Its runs, timed or not, include those on the perfect crystal, and any on an element, but not those behind its hull of competing phases."]}}